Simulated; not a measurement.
{"material": "amorphous SiO₂/largely crystalline HfO₂ with an oxide layer of 75% Li and 25% W", "family": "dipole layers between amorphous silica and largely crystalline hafnia", "design": {"dopant": "Li", "codopant": "W", "share": 25}, "added_cations_1e14_per_cm2": {"Li": 5.44, "W": 1.81}, "method": "Learned potentials made this structure. NEP89 quenched the two films, and PET-MAD relaxed them, and then, with every mass set to 25 u, melted the middle of the stack at 5000 K, held it at 3200 K for 4.5 ps, cooled it to 1400 K in 9 ps and then to 100 K, and relaxed it. r²SCAN at 500 eV (PAW, Γ point, dipole correction) then relaxed it for up to 12 steps, towards 0.12 eV/Å. Atoms tagged 0 stayed where the potentials put them, and those tagged 2 moved as one body. The undoped stacks' and crystalline oxides' values were calculated beforehand in the DFT code, with the same PAW files. A threshold shift is the vacuum step of a blank, which is the same stack with a layer of HfO₂, less this stack's.", "check_against_measurements": "This method missed its check: for six elements, differences between mean shifts were 0.32 V off, where 0.25 was allowed and predicting no change gives 0.44. That supports a large change's direction, and not its size. The other quantities are unchecked. No measured shift was compared for Li. No measured shift was compared for W.", "limits": "There is no silicon channel, gate metal or fixed charge, and the layer was put at the interface by hand. The potentials have no explicit long-range electrostatics. PET-MAD's energies favour large dipoles more than r²SCAN's do, so it probably exaggerates differences between layers. The slab's free faces can set its gap. The melt's height is fixed by an assumed volume for each oxide, which the added thickness mostly repeats.", "note": "This is one small glass. Its step scatters from glass to glass by 0.6 to 1.2 V, depending on the layer, so only the mean of many is a prediction. A state's shares are as the DFT code divides it among the atoms, and another division would give other shares.", "zero_of_the_shifts": "The blank only adds HfO₂ to HfO₂, which should shift nothing, yet its vacuum step lies 0.26 ± 0.05 V from that of the stack with no layer, for an unknown cause. So the zero of these shifts is unsure by about that much, and those from the blank were mostly more negative than the measured ones.", "threshold_shift_of_all_cells_V": {"mean": -0.741, "standard_error": 0.079, "cells": 127, "mean_from_the_stack_with_no_layer": -0.474}, "r2SCAN": {"vacuum_step_hafnia_less_silica_eV": -0.607, "slab_gap_eV": 3.11, "highest_filled_state_shares": {"O": 0.94, "Si": 0.0, "Hf": 0.05, "Li": 0.01, "W": 0.0}, "lowest_empty_state_shares": {"O": 0.35, "Si": 0.01, "Hf": 0.04, "Li": 0.0, "W": 0.6}, "threshold_shift_V": -0.855, "largest_force_left_eV_per_angstrom": 0.09, "dopants": {"Li": {"effective_coordination_number": 2.9, "oxygen_bond_angstrom": 1.965, "share_of_its_oxygens_on_Si": 0.65, "share_of_its_oxygens_on_Hf": 0.41}, "W": {"effective_coordination_number": 5.29, "oxygen_bond_angstrom": 1.892, "share_of_its_oxygens_on_Si": 0.25, "share_of_its_oxygens_on_Hf": 0.67}}, "Si_O_Si_bridges": 44, "oxygens_on_one_Si": 8, "O_O_bonds": 0}, "structure_from_the_learned_potentials": {"cell_angstrom": [10.5, 10.5, 28.0], "elements": "O Si O O O O O O O O O O O Si Si Si O O Si Si O O O O Si Si O Si Si O Si O Si O O O O Si O Si Si O O O Si O O O O O Si O O O O O O O Si O Si O Si O O Si Si Si Si O O O Hf O O Hf Hf O O O O O O O O O O O O Hf O O O Hf O Hf O O O O O O Hf O Hf O O Hf Hf Hf O O Hf O O O Hf Hf O O O O Hf O Hf Hf O Hf O Hf O Hf O O Hf Hf O O O Hf O O O Hf Li Li O O Li O O O W Li O O O O Li Li W", "tags": "01100111000100001100110111110001100100111000001010010110000111100011001111121122222111212221111211212221112211212222112211212122112221122211121211111111111111111", "positions_angstrom": [[9.02, 7.674, 5.998], [8.2, 7.9, 12.051], [2.891, 8.85, 11.81], [6.569, 7.898, 8.608], [5.704, 0.952, 7.65], [1.479, 6.092, 16.579], [7.257, 6.597, 12.107], [2.573, 1.671, 9.738], [7.184, 9.766, 6.06], [5.627, 4.313, 5.432], [6.888, 3.154, 7.316], [0.654, 2.592, 11.443], [9.786, 10.264, 5.958], [10.114, 6.482, 6.336], [3.222, 9.884, 6.278], [6.782, 3.162, 5.688], [9.455, 7.472, 12.966], [1.107, 6.319, 13.952], [4.653, 4.762, 6.698], [9.652, 3.538, 5.972], [5.539, 6.089, 10.258], [0.926, 7.276, 11.305], [3.261, 10.345, 7.83], [6.08, 2.659, 9.688], [5.972, 5.689, 11.781], [1.32, 8.937, 11.285], [1.748, 9.535, 9.77], [0.224, 6.502, 12.627], [9.175, 4.836, 8.594], [6.327, 1.685, 5.198], [5.993, 0.391, 6.126], [6.883, 10.033, 10.086], [3.481, 10.157, 12.55], [0.166, 2.249, 5.831], [3.303, 5.57, 6.273], [10.171, 4.997, 12.254], [5.41, 5.811, 7.663], [2.508, 6.942, 6.69], [5.035, 10.21, 12.134], [6.945, 2.837, 11.074], [7.714, 8.86, 9.3], [2.224, 7.022, 8.282], [3.272, 8.268, 6.198], [9.987, 6.098, 7.928], [8.67, 9.215, 6.488], [1.891, 0.118, 5.657], [8.562, 8.084, 10.454], [4.352, 3.371, 7.534], [6.891, 1.441, 11.896], [10.084, 5.055, 5.526], [0.534, 0.724, 6.36], [10.227, 4.572, 9.797], [1.067, 7.062, 5.978], [0.828, 9.214, 15.898], [6.31, 4.101, 11.856], [8.748, 9.251, 8.11], [8.274, 3.358, 5.116], [9.363, 3.619, 7.556], [5.638, 2.512, 8.123], [2.651, 1.028, 12.227], [6.577, 10.372, 11.666], [4.904, 6.062, 12.934], [10.047, 3.77, 11.204], [4.597, 10.316, 5.558], [0.81, 0.624, 7.99], [6.348, 6.304, 8.863], [2.333, 2.334, 11.244], [1.631, 5.257, 15.15], [2.168, 0.381, 8.88], [7.698, 5.417, 8.858], [7.477, 9.298, 12.514], [3.159, 3.579, 11.644], [0.153, 7.733, 17.254], [9.085, 6.419, 16.806], [7.258, 8.939, 19.311], [2.015, 0.836, 22.451], [2.17, 9.94, 18.71], [9.09, 3.876, 17.136], [3.764, 7.235, 22.882], [3.764, 10.042, 22.823], [7.262, 10.044, 22.831], [7.266, 1.986, 22.881], [3.764, 4.793, 22.828], [9.436, 1.479, 18.173], [7.345, 3.622, 19.164], [3.688, 6.015, 18.678], [9.004, 4.84, 20.875], [1.985, 8.032, 18.046], [9.013, 7.561, 21.067], [9.013, 0.839, 22.453], [5.513, 10.088, 20.87], [8.792, 8.938, 17.091], [6.696, 6.907, 15.038], [5.522, 9.988, 18.781], [0.154, 9.249, 19.044], [2.014, 6.087, 22.455], [5.662, 4.279, 14.826], [1.944, 3.52, 17.351], [9.003, 10.088, 20.869], [3.12, 9.921, 14.113], [7.262, 4.795, 22.836], [5.513, 4.839, 20.874], [5.515, 0.838, 22.455], [5.546, 3.156, 17.344], [5.497, 4.798, 18.673], [3.885, 8.817, 19.281], [3.764, 1.983, 22.881], [0.265, 3.424, 21.355], [0.125, 2.436, 16.544], [1.829, 5.04, 18.705], [2.012, 4.835, 20.873], [7.227, 6.146, 18.67], [3.766, 8.673, 21.352], [2.015, 2.309, 21.064], [5.514, 7.56, 21.07], [2.011, 10.084, 20.868], [3.843, 7.547, 17.33], [9.061, 5.082, 18.757], [0.262, 10.043, 22.821], [0.265, 7.235, 22.881], [3.916, 0.83, 18.713], [8.75, 1.773, 15.793], [0.265, 8.672, 21.351], [1.525, 0.928, 17.414], [7.264, 3.429, 21.358], [8.835, 10.183, 18.734], [7.266, 7.237, 22.884], [3.765, 3.424, 21.355], [0.218, 3.823, 19.292], [7.631, 2.414, 17.337], [0.266, 1.984, 22.88], [9.013, 6.089, 22.458], [5.516, 2.311, 21.069], [5.437, 5.971, 16.923], [7.251, 7.335, 17.02], [5.515, 6.088, 22.459], [9.014, 2.312, 21.067], [0.263, 4.793, 22.826], [3.854, 7.244, 15.373], [3.624, 2.394, 17.512], [3.774, 3.614, 19.235], [2.014, 7.558, 21.066], [3.347, 1.543, 15.683], [7.264, 8.678, 21.355], [9.596, 10.35, 15.504], [3.812, 3.843, 13.354], [0.33, 9.836, 12.079], [3.26, 9.639, 16.819], [9.342, 4.962, 15.598], [0.75, 1.124, 14.972], [8.557, 3.135, 10.994], [0.177, 6.338, 18.869], [5.125, 5.933, 14.849], [0.55, 0.929, 12.925], [3.162, 4.828, 14.848], [5.64, 8.612, 17.295], [6.971, 0.708, 18.123], [0.508, 4.051, 15.2], [0.916, 6.384, 9.363], [3.159, 8.161, 9.308], [2.208, 0.049, 15.597]]}, "structure_after_r2SCAN": {"cell_angstrom": [10.5, 10.5, 28.0], "elements": "O Si O O O O O O O O O O O Si Si Si O O Si Si O O O O Si Si O Si Si O Si O Si O O O O Si O Si Si O O O Si O O O O O Si O O O O O O O Si O Si O Si O O Si Si Si Si O O O Hf O O Hf Hf O O O O O O O O O O O O Hf O O O Hf O Hf O O O O O O Hf O Hf O O Hf Hf Hf O O Hf O O O Hf Hf O O O O Hf O Hf Hf O Hf O Hf O Hf O O Hf Hf O O O Hf O O O Hf Li Li O O Li O O O W Li O O O O Li Li W", "tags": "01100111000100001100110111110001100100111000001010010110000111100011001111121122222111212221111211212221112211212222112211212122112221122211121211111111111111111", "positions_angstrom": [[9.02, 7.674, 5.998], [8.208, 7.878, 12.03], [2.883, 8.827, 11.754], [6.569, 7.898, 8.608], [5.704, 0.952, 7.65], [1.515, 6.148, 16.479], [7.316, 6.542, 12.044], [2.582, 1.686, 9.707], [7.184, 9.766, 6.06], [5.627, 4.313, 5.432], [6.888, 3.154, 7.316], [0.677, 2.605, 11.409], [9.786, 10.264, 5.958], [10.114, 6.482, 6.336], [3.222, 9.884, 6.278], [6.782, 3.162, 5.688], [9.469, 7.472, 12.949], [1.184, 6.358, 13.856], [4.653, 4.762, 6.698], [9.652, 3.538, 5.972], [5.535, 6.078, 10.24], [0.905, 7.275, 11.239], [3.261, 10.345, 7.83], [6.09, 2.644, 9.684], [5.99, 5.681, 11.752], [1.31, 8.929, 11.25], [1.736, 9.543, 9.746], [0.238, 6.511, 12.579], [9.175, 4.836, 8.594], [6.327, 1.685, 5.198], [5.993, 0.391, 6.126], [6.906, 10.041, 10.06], [3.486, 10.136, 12.479], [0.166, 2.249, 5.831], [3.303, 5.57, 6.273], [10.177, 5.005, 12.23], [5.41, 5.811, 7.663], [2.508, 6.942, 6.69], [5.03, 10.2, 12.037], [6.955, 2.825, 11.071], [7.72, 8.854, 9.295], [2.224, 7.022, 8.282], [3.272, 8.268, 6.198], [9.987, 6.098, 7.928], [8.67, 9.215, 6.488], [1.891, 0.118, 5.657], [8.574, 8.076, 10.437], [4.352, 3.371, 7.534], [6.909, 1.424, 11.889], [10.084, 5.055, 5.526], [0.534, 0.724, 6.36], [10.238, 4.57, 9.782], [1.067, 7.062, 5.978], [0.871, 9.292, 15.788], [6.313, 4.092, 11.834], [8.748, 9.251, 8.11], [8.274, 3.358, 5.116], [9.363, 3.619, 7.556], [5.638, 2.512, 8.123], [2.64, 0.996, 12.154], [6.584, 10.358, 11.634], [4.915, 6.126, 12.86], [10.052, 3.772, 11.191], [4.597, 10.316, 5.558], [0.81, 0.624, 7.99], [6.348, 6.304, 8.863], [2.354, 2.336, 11.221], [1.686, 5.303, 15.065], [2.168, 0.381, 8.88], [7.698, 5.417, 8.858], [7.459, 9.265, 12.488], [3.206, 3.555, 11.644], [0.192, 7.805, 17.135], [9.13, 6.484, 16.665], [7.294, 9.012, 19.166], [2.055, 0.915, 22.307], [2.207, 10.011, 18.584], [9.125, 3.94, 16.992], [3.804, 7.314, 22.739], [3.804, 10.121, 22.68], [7.303, 10.123, 22.688], [7.306, 2.064, 22.738], [3.804, 4.871, 22.685], [9.464, 1.548, 18.023], [7.386, 3.688, 19.017], [3.719, 6.08, 18.54], [9.044, 4.918, 20.731], [2.019, 8.104, 17.919], [9.053, 7.639, 20.924], [9.054, 0.917, 22.31], [5.553, 10.166, 20.726], [8.821, 9.004, 16.952], [6.726, 6.963, 14.904], [5.562, 10.058, 18.638], [0.183, 9.325, 18.896], [2.055, 6.166, 22.312], [5.714, 4.319, 14.665], [1.993, 3.59, 17.217], [9.043, 10.167, 20.726], [3.165, 9.915, 14.042], [7.302, 4.874, 22.693], [5.553, 4.918, 20.731], [5.556, 0.916, 22.311], [5.58, 3.225, 17.208], [5.54, 4.853, 18.534], [3.929, 8.884, 19.136], [3.804, 2.062, 22.738], [0.305, 3.502, 21.212], [0.167, 2.505, 16.444], [1.868, 5.116, 18.565], [2.052, 4.913, 20.729], [7.262, 6.206, 18.512], [3.806, 8.752, 21.209], [2.055, 2.387, 20.92], [5.554, 7.639, 20.926], [2.052, 10.162, 20.724], [3.875, 7.626, 17.204], [9.099, 5.146, 18.618], [0.302, 10.121, 22.677], [0.305, 7.314, 22.738], [3.954, 0.899, 18.575], [8.788, 1.83, 15.64], [0.305, 8.751, 21.208], [1.568, 1.009, 17.303], [7.304, 3.507, 21.215], [8.861, 10.252, 18.594], [7.306, 7.315, 22.74], [3.805, 3.503, 21.211], [0.258, 3.881, 19.133], [7.666, 2.475, 17.176], [0.306, 2.062, 22.737], [9.053, 6.168, 22.315], [5.557, 2.389, 20.926], [5.456, 6.025, 16.794], [7.296, 7.405, 16.868], [5.555, 6.167, 22.316], [9.054, 2.391, 20.924], [0.303, 4.872, 22.683], [3.888, 7.317, 15.244], [3.663, 2.461, 17.39], [3.814, 3.684, 19.092], [2.054, 7.636, 20.922], [3.403, 1.599, 15.555], [7.304, 8.756, 21.212], [9.599, 10.426, 15.37], [3.901, 3.838, 13.343], [0.323, 9.819, 12.054], [3.308, 9.72, 16.715], [9.393, 5.03, 15.473], [0.813, 1.206, 14.86], [8.568, 3.132, 10.98], [0.208, 6.408, 18.745], [5.149, 5.974, 14.779], [0.557, 0.94, 12.859], [3.225, 4.883, 14.79], [5.685, 8.674, 17.157], [7.008, 0.773, 17.973], [0.553, 4.114, 15.089], [0.932, 6.351, 9.362], [3.148, 8.18, 9.302], [2.252, 0.119, 15.489]]}, "run_times": ["melt and quench of 2 cells with the learned potential PET-MAD, 64 runs (161 atoms): 2,930 to 5,419 s each on 4 vCPUs (AMD EPYC, Intel Xeon).", "r²SCAN relaxation, 127 runs (161 atoms): 95 to 744 s each on 16 vCPUs (AMD EPYC, Intel Xeon).", "HSE06 single point, 4 runs (161 atoms): 447 to 603 s each on 16 vCPUs (AMD EPYC, Intel Xeon)."]}